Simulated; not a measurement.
{"formula": "CrPd12Cu3", "space_group": "P4/mmm", "property": "Bader charges", "method": {"name": "r²SCAN, with Bader's analysis of the density", "program": "our DFT code", "known_error": "In our tests on over 100 crystals, our DFT code's and VASP's mean charges of an element differed by 0.01 e in the median, and by about 0.3 e at most, in perchlorates, where our DFT code's match a calculation with all the electrons."}, "notes": ["Sites are numbered by element in the order of the structure's list, and are given only where an element's atoms differ by 0.05 e or more.", "A Bader charge is not an oxidation state: in a salt it's usually smaller, and in an alloy it also counts how the atoms share the space.", "Our own script averages the atoms' charges, and gives any maximum of the density on a bond between two like atoms of a non-metal or metalloid to those atoms.", "Electrons between the atoms, as in an electride, count as an atom's unless the density has a maximum there.", "The remaining notes are on the crystal's structure and ground state.", "r²SCAN puts the magnetic metals Cr, Fe and Co too low in energy beside many of their compounds, so one that has been made can seem unstable, most of all where that element is among its competing phases.", "r²SCAN can give a metal moments that are too large, or that the real one lacks, and can choose the wrong order."], "structure": {"cell": {"a": 3.853, "c": 15.389}, "sites": [["Cr", "1a", 0, 0, 0], ["Pd", "1c", 0.5, 0.5, 0], ["Pd", "1d", 0.5, 0.5, 0.5], ["Pd", "2h", 0.5, 0.5, 0.2519], ["Pd", "4i", 0, 0.5, 0.1271], ["Pd", "4i", 0, 0.5, 0.3762], ["Cu", "1b", 0, 0, 0.5], ["Cu", "2g", 0, 0, 0.2525]], "relaxed_in": "r²SCAN", "starting_structure": "a calculated one from the Alexandria database"}, "values": {"mean_charges_e": {"Cr": 1.05, "Pd": -0.16, "Cu": 0.31}, "charges_of_unlike_sites_e": {"Pd1": -0.33, "Pd2": -0.1, "Pd3": -0.11, "Pd4": -0.22, "Pd5": -0.11}, "mean_basin_volumes_Å3": {"Cr": 10.5, "Pd": 15.4, "Cu": 11.2}}, "ground_state": {"method": "r²SCAN", "program": "our DFT code", "energy_above_hull_meV_per_atom": 6, "magnetic_order": "antiferromagnetic"}, "run_times": {"this_property": ["Our DFT code, r²SCAN single point with Bader charges (32 atoms, 400 k-points, spin-polarised): 76 s on 16 vCPUs (AMD EPYC)."]}}